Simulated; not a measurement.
{"formula": "Ti3FeAl3Si2", "space_group": "P-62m", "property": "plasma frequency and Fermi velocity", "method": {"name": "r²SCAN", "program": "The DFT code and BoltzTraP2 26.3.1", "known_error": "In our tests on 28 metals, its plasma frequencies missed the measured ones by 13% in the median and were mostly too high, most of all in the magnets Fe and FeSn, at 1.7 and 2.6 times the measured."}, "notes": ["BoltzTraP2 interpolated the bands from 440 irreducible k-points. The sums over the Fermi surface are at 300 K, without spin–orbit coupling. The plasma frequency is Drude's, unscreened. All electrons are taken to have one mean free path λ, which isn't calculated. Correlations that make electrons heavier are left out.", "These are the figures of the magnetic order that is given, and can change much with that order.", "The remaining notes are on the crystal's structure and ground state.", "r²SCAN puts the magnetic metals Cr, Fe and Co too low in energy beside many of their compounds, so one that has been made can seem unstable, most of all where that element is among its competing phases.", "r²SCAN can give a metal moments that are too large, or that the real one lacks, and can choose the wrong order."], "values": {"plasma_frequency_eV": 1.9, "rms_fermi_velocity_1e5_m_per_s": 1.95, "resistivity_times_mean_free_path_1e-16_ohm_m2": 33.3, "lowest_plasma_frequency_eV": 1.18, "highest_plasma_frequency_eV": 2.17, "resistivity_times_mean_free_path_along_best_axis_1e-16_ohm_m2": 27.6, "resistivity_times_mean_free_path_along_worst_axis_1e-16_ohm_m2": 56.9}, "structure": {"cell": {"a": 6.407, "c": 3.725}, "sites": [["Ti", "3f", 0.3956, 0, 0], ["Fe", "1a", 0, 0, 0], ["Al", "3g", 0.7562, 0, 0.5], ["Si", "2d", "1/3", "2/3", 0.5]], "relaxed_in": "r²SCAN", "starting_structure": "a calculated one from the Alexandria database"}, "ground_state": {"method": "r²SCAN", "program": "dft", "energy_above_hull_meV_per_atom": 105, "magnetic_order": "antiferromagnetic"}, "notes_on_the_results": {"notes": ["The plasma frequency is 2.17 eV in the ab plane and 1.18 along c, with a root mean square of 1.90. On their own k-mesh, these sums have 0.53 states per eV and atom at the Fermi level.", "The resistivity times λ is 27.6 × 10⁻¹⁶ Ω m² in the ab plane and 56.9 along c, with a harmonic mean of 33.3.", "The remaining notes are on the crystal's structure and ground state.", "Against the structure on which the magnetic orders were first compared, the lowest one's relaxation shifts atoms by up to 0.05 Å."]}, "run_times": {"this_property": ["r²SCAN single point with band energies, 7 runs (18 atoms, 448 k-points, spin-polarised): from 19 s (bands at 40 k-points) to 75 s (bands at 320 k-points) on 16 vCPUs, summing to 5.6 min.", "BoltzTraP2, band interpolation and Boltzmann transport, 4 runs (18 atoms, 18 bands): from 4 s (40 irreducible k-points) to 8 s (440 irreducible k-points) on 4 vCPUs (AMD EPYC), summing to 21 s.", "Together these used 91 vCPU-minutes."]}}